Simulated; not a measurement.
{"formula": "SrO", "space_group": "Fm-3m", "property": "an insulator's onset of absorption, refractive index and limiting solar efficiency", "method": {"name": "an absorption spectrum, starting from the crystal as relaxed in r²SCAN", "program": "dft", "settings": {"gap": "own", "wavelength": 589, "thickness": 500}, "run_in": "r²SCAN", "by_quantity": ["optical gap: r²SCAN with independent particles and r²SCAN's gap, where absorption reaches 1 per μm; by direct transitions alone, 0.08 eV above the indirect gap", "birefringence: r²SCAN with independent particles and r²SCAN's gap, at 589 nm; in size", "birefringence: r²SCAN with independent particles and r²SCAN's gap, at long wavelengths; in size", "electronic permittivity: r²SCAN with independent particles and r²SCAN's gap", "refractive index: r²SCAN with independent particles and r²SCAN's gap, at 589 nm", "refractive index: r²SCAN with independent particles and r²SCAN's gap, at long wavelengths"], "in_general": "Direct transitions are summed as independent particles, usually on r²SCAN's bands, and all are moved by one shift, to the chosen method's least direct gap. Excitons, local fields, phonons and spin–orbit coupling are left out. Abbe numbers are typically a quarter too high, and absorption near the edge is often only half the measured. The DFT code gives the shifted dielectric function and the gap's transitions, from few k-points, since it interpolates by k·p theory. Our own scripts work out the absorption, indices, Kane energy and a film's limiting efficiency under NREL's ASTM G173 spectrum."}, "structure": {"cell": {"a": 5.16}, "sites": [["Sr", "4a", 0, 0, 0], ["O", "4b", 0.5, 0.5, 0.5]], "relaxed_in": "r²SCAN", "starting_structure": "a measured one from the Crystallography Open Database"}, "values": {"photon_energy_at_which_absorption_reaches_1_per_μm_in_eV": "3.88 (by direct transitions alone, 0.08 eV above the indirect gap)", "height_of_the_onset_of_absorption_above_the_band_gap_in_eV": 0.08, "Kane_energy_of_the_transition_across_the_least_direct_gap_in_eV": 2.12, "spread_of_the_onset_of_absorption_between_polarisations_in_eV": 0, "absorption_coefficient_at_589_nm_in_per_μm": 0, "limiting_solar_efficiency_of_a_film_500_nm_thick_in_%": 0.1, "refractive_index_at_589_nm": 1.94, "refractive_index_at_589_nm_if_that_lies_below_the_direct_gap": 1.94, "long-wave_refractive_index_by_independent_particles": 1.89, "electronic_permittivity_by_independent_particles": 3.58, "birefringence_at_589_nm": 0, "birefringence_at_589_nm_if_that_lies_below_the_direct_gap": 0, "long-wave_birefringence_by_independent_particles": 0, "Abbe_number": 24.3}, "notes_on_the_results": {"notes": ["Optical spectrum by independent particles, in the DFT code with r²SCAN, without excitons, local fields, phonons or spin–orbit coupling. The least direct gap is the same as in r²SCAN, 3.88 eV. The band gap in r²SCAN is 3.80 eV, and without phonons nothing is absorbed between the two.", "The transition across r²SCAN's least direct gap, at X, is allowed: its Kane energy 2|p|²/m is 2.12 eV, as a mean over polarisations. That is summed over the 2 transitions within about 0.03 eV of the lowest.", "Averaged over polarisations, absorption reaches 1 per μm (10⁴ cm⁻¹) at 3.88 eV, which is 0.08 eV above the band gap of 3.80 eV, and 10 per μm at 4.39 eV. At 589 nm (2.10 eV) there is none.", "Up to 11 eV, the mean ε₂ has peaks of 3.6 at 8.6 eV and 5.7 at 10.0 eV.", "With the ions held, the mean permittivity is 3.58 in the static limit, for a long-wave index of 1.89. At 589 nm the refractive index is 1.94. The index rises by 0.0386 from 656 to 486 nm, for an Abbe number of 24.3.", "So wide a gap takes little sunlight: a film 500 nm thick would have a limiting efficiency of 0.1%."]}, "run_times": {"this_calculation": ["r²SCAN single point with independent-particle optics, 2 runs (2 atoms, 8×8×8 k-mesh): 2 s (1 k-point for the optics, 10 empty bands) and 3 s (13 empty bands) on 4 vCPUs (Intel Xeon)."]}}